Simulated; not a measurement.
{"material": "amorphous SiO₂/largely crystalline HfO₂ with an oxide layer of 75% Mg and 25% B", "family": "dipole layers between amorphous silica and largely crystalline hafnia", "design": {"dopant": "Mg", "codopant": "B", "share": 25}, "added_cations_1e14_per_cm2": {"B": 1.81, "Mg": 5.44}, "method": "Learned potentials made this structure. NEP89 quenched the two films, and PET-MAD relaxed them, and then, with every mass set to 25 u, melted the middle of the stack at 5000 K, held it at 3200 K for 4.5 ps, cooled it to 1400 K in 9 ps and then to 100 K, and relaxed it. r²SCAN at 500 eV (PAW, Γ point, dipole correction) then relaxed it for up to 12 steps, towards 0.12 eV/Å. Atoms tagged 0 stayed where the potentials put them, and those tagged 2 moved as one body. The undoped stacks' and crystalline oxides' values were calculated beforehand in the DFT code, with the same PAW files. A threshold shift is the vacuum step of a blank, which is the same stack with a layer of HfO₂, less this stack's.", "check_against_measurements": "This method missed its check: for six elements, differences between mean shifts were 0.32 V off, where 0.25 was allowed and predicting no change gives 0.44. That supports a large change's direction, and not its size. The other quantities are unchecked.", "limits": "There is no silicon channel, gate metal or fixed charge, and the layer was put at the interface by hand. The potentials have no explicit long-range electrostatics. PET-MAD's energies favour large dipoles more than r²SCAN's do, so it probably exaggerates differences between layers. The slab's free faces can set its gap. The melt's height is fixed by an assumed volume for each oxide, which the added thickness mostly repeats.", "note": "This is one small glass. Its step scatters from glass to glass by 0.6 to 1.2 V, depending on the layer, so only the mean of many is a prediction. A state's shares are as the DFT code divides it among the atoms, and another division would give other shares.", "zero_of_the_shifts": "The blank only adds HfO₂ to HfO₂, which should shift nothing, yet its vacuum step lies 0.26 ± 0.05 V from that of the stack with no layer, for an unknown cause. So the zero of these shifts is unsure by about that much, and those from the blank were mostly more negative than the measured ones. This layer's mean shift is negative from the blank and positive from the stack with no layer, so the calculation doesn't show which way it moves a threshold.", "threshold_shift_of_all_cells_V": {"mean": -0.248, "standard_error": 0.075, "cells": 127, "mean_from_the_stack_with_no_layer": 0.017}, "r2SCAN": {"vacuum_step_hafnia_less_silica_eV": -0.384, "slab_gap_eV": 4.08, "highest_filled_state_shares": {"O": 0.95, "Si": 0.0, "Hf": 0.04, "Mg": 0.0, "B": 0.0}, "lowest_empty_state_shares": {"O": 0.47, "Si": 0.03, "Hf": 0.45, "Mg": 0.05, "B": 0.0}, "threshold_shift_V": -0.532, "largest_force_left_eV_per_angstrom": 0.113, "dopants": {"B": {"effective_coordination_number": 2.86, "oxygen_bond_angstrom": 1.366, "share_of_its_oxygens_on_Si": 0.33, "share_of_its_oxygens_on_Hf": 0.67}, "Mg": {"effective_coordination_number": 4.14, "oxygen_bond_angstrom": 2.014, "share_of_its_oxygens_on_Si": 0.55, "share_of_its_oxygens_on_Hf": 0.73}}, "Si_O_Si_bridges": 41, "oxygens_on_one_Si": 15, "O_O_bonds": 0}, "structure_from_the_learned_potentials": {"cell_angstrom": [10.5, 10.5, 29.0], "elements": "O O O O O O O O O O Si O O Si O Si O Si Si Si O O Si O Si Si O O O O O O O O O Si Si Si Si O O O O Si Si Si Si O O O O O O Si O Si Si Si O Si Si O O O Si O O O O O O O O O Hf O O Hf O O O O Hf Hf O Hf Hf O O O O O O O Hf Hf Hf O O O Hf O O O O Hf O O O O O Hf Hf O O O O Hf O O O Hf Hf O O Hf Hf O O O Hf O Hf O O Hf Hf O Hf O Hf O O O Mg B O B O Mg O O Mg O Mg O Mg O Mg O O", "tags": "11111101011001100110110011000111111010000000110010101101010001010100000021221212222211112112111112211221111222121222221121212211222221111121221111111111111111111", "positions_angstrom": [[3.027, 5.8, 13.247], [8.95, 8.066, 13.612], [9.249, 10.27, 11.256], [5.642, 8.133, 11.01], [10.082, 4.166, 10.783], [1.332, 6.19, 17.868], [4.453, 9.65, 7.158], [1.298, 0.081, 10.516], [8.537, 1.467, 6.709], [1.058, 4.277, 14.165], [3.533, 4.952, 11.956], [7.376, 3.233, 5.396], [0.946, 4.693, 7.398], [5.185, 2.841, 13.582], [2.213, 4.536, 11.141], [6.876, 3.673, 9.319], [5.668, 2.308, 6.921], [5.475, 9.411, 12.006], [1.043, 3.484, 10.792], [7.638, 4.477, 6.437], [7.535, 4.664, 10.388], [6.973, 2.117, 9.825], [7.037, 1.801, 6.181], [3.736, 7.984, 9.216], [0.707, 2.773, 13.726], [10.319, 10.297, 10.003], [4.227, 7.091, 6.81], [0.634, 2.072, 6.989], [2.06, 8.692, 7.291], [8.99, 6.556, 11.408], [4.416, 3.639, 12.364], [4.346, 5.935, 10.957], [5.961, 0.208, 11.065], [9.665, 2.407, 14.306], [3.935, 9.63, 12.446], [10.15, 5.696, 7.421], [0.758, 7.093, 16.612], [1.544, 3.213, 7.727], [5.978, 0.838, 9.568], [6.539, 0.26, 5.804], [0.088, 8.867, 9.123], [5.784, 6.479, 8.786], [7.687, 3.846, 7.935], [4.573, 2.698, 8.047], [8.191, 6.177, 16.326], [4.903, 7.097, 10.007], [0.469, 8.68, 7.541], [9.09, 5.178, 6.296], [9.881, 5.989, 20.082], [5.279, 3.87, 8.961], [6.53, 9.546, 13.202], [10.352, 9.984, 6.766], [0.88, 2.526, 12.109], [9.315, 6.583, 13.031], [9.738, 0.863, 8.896], [1.562, 5.817, 13.98], [5.798, 6.813, 7.179], [9.036, 5.325, 10.384], [4.536, 1.378, 9.003], [9.944, 0.983, 7.295], [3.575, 8.362, 7.628], [2.72, 8.329, 19.342], [6.461, 5.6, 6.35], [0.877, 8.67, 17.016], [6.073, 9.755, 7.02], [4.424, 1.485, 14.106], [9.519, 5.755, 8.915], [6.605, 8.215, 6.868], [3.15, 3.108, 7.386], [6.627, 10.364, 8.436], [1.504, 2.949, 9.315], [10.481, 7.232, 7.024], [4.678, 1.296, 21.787], [9.886, 0.737, 16.103], [1.176, 8.017, 23.176], [1.173, 9.271, 21.593], [3.046, 0.632, 19.957], [6.424, 5.432, 22.076], [6.756, 2.495, 13.298], [1.178, 6.546, 21.789], [6.424, 4.058, 23.546], [8.172, 9.273, 21.594], [9.925, 5.434, 22.076], [4.677, 2.765, 23.178], [1.682, 6.694, 15.329], [1.119, 1.927, 19.641], [2.768, 0.112, 14.131], [8.777, 0.209, 14.076], [8.175, 6.548, 21.786], [6.243, 10.203, 16.017], [2.81, 3.109, 19.082], [1.178, 4.02, 21.596], [1.222, 0.626, 18.135], [4.714, 5.949, 18.049], [2.896, 4.943, 18.186], [9.877, 10.068, 17.883], [2.933, 9.874, 18.077], [2.927, 1.618, 23.604], [2.925, 4.059, 23.555], [7.852, 6.331, 17.947], [6.51, 9.9, 18.1], [9.921, 1.619, 23.604], [2.927, 6.869, 23.604], [6.567, 3.112, 19.304], [4.712, 8.808, 17.996], [8.328, 2.039, 19.713], [9.942, 0.583, 20.004], [6.425, 9.309, 23.552], [8.176, 1.301, 21.778], [4.676, 6.548, 21.785], [1.414, 9.522, 13.208], [9.923, 0.183, 22.077], [4.711, 1.934, 19.609], [6.424, 6.867, 23.603], [9.925, 6.869, 23.602], [4.681, 9.272, 21.591], [4.672, 4.02, 21.595], [2.925, 0.183, 22.076], [9.76, 6.576, 16.205], [5.143, 3.459, 17.172], [1.174, 1.296, 21.793], [6.424, 4.794, 18.177], [4.677, 8.017, 23.176], [9.802, 8.48, 19.195], [2.926, 9.31, 23.545], [8.175, 2.767, 23.172], [7.563, 9.032, 15.05], [6.285, 0.607, 19.979], [8.175, 4.025, 21.59], [6.43, 1.616, 23.601], [8.174, 8.018, 23.177], [9.924, 4.061, 23.548], [6.428, 0.18, 22.076], [3.049, 5.854, 19.991], [7.191, 7.146, 15.503], [8.353, 7.234, 19.713], [4.63, 7.424, 19.528], [6.602, 8.364, 19.463], [1.175, 2.769, 23.18], [4.679, 0.849, 17.967], [2.926, 5.431, 22.081], [9.92, 9.31, 23.549], [9.99, 2.998, 19.239], [8.13, 0.807, 18.201], [1.028, 7.241, 19.743], [9.472, 1.087, 14.916], [0.471, 6.528, 13.016], [4.459, 3.939, 16.06], [7.656, 4.614, 16.299], [10.015, 9.54, 12.926], [8.647, 5.358, 13.77], [1.651, 1.683, 14.403], [2.284, 9.331, 11.45], [6.433, 5.805, 19.988], [4.832, 0.986, 16.024], [3.216, 4.409, 16.223], [7.934, 3.76, 14.447], [3.196, 10.235, 15.991], [7.624, 0.742, 12.42], [8.252, 9.089, 17.015], [5.151, 3.866, 14.854]]}, "structure_after_r2SCAN": {"cell_angstrom": [10.5, 10.5, 29.0], "elements": "O O O O O O O O O O Si O O Si O Si O Si Si Si O O Si O Si Si O O O O O O O O O Si Si Si Si O O O O Si Si Si Si O O O O O O Si O Si Si Si O Si Si O O O Si O O O O O O O O O Hf O O Hf O O O O Hf Hf O Hf Hf O O O O O O O Hf Hf Hf O O O Hf O O O O Hf O O O O O Hf Hf O O O O Hf O O O Hf Hf O O Hf Hf O O O Hf O Hf O O Hf Hf O Hf O Hf O O O Mg B O B O Mg O O Mg O Mg O Mg O Mg O O", "tags": "11111101011001100110110011000111111010000000110010101101010001010100000021221212222211112112111112211221111222121222221121212211222221111121221111111111111111111", "positions_angstrom": [[3.352, 5.554, 13.18], [9.364, 8.018, 13.544], [9.403, 10.268, 11.234], [5.79, 8.104, 10.898], [10.166, 4.129, 10.801], [1.786, 6.0, 17.59], [4.453, 9.65, 7.158], [1.43, 0.106, 10.351], [8.537, 1.467, 6.709], [1.255, 4.221, 14.143], [3.751, 4.795, 11.822], [7.376, 3.233, 5.396], [0.946, 4.693, 7.398], [5.51, 2.745, 13.298], [2.365, 4.445, 11.093], [6.876, 3.673, 9.319], [5.668, 2.308, 6.921], [5.67, 9.343, 11.934], [1.134, 3.453, 10.802], [7.638, 4.477, 6.437], [7.588, 4.631, 10.392], [6.977, 2.115, 9.784], [7.037, 1.801, 6.181], [3.736, 7.984, 9.216], [0.987, 2.704, 13.712], [10.416, 10.314, 9.955], [4.227, 7.091, 6.81], [0.634, 2.072, 6.989], [2.06, 8.692, 7.291], [9.101, 6.425, 11.487], [4.697, 3.484, 12.063], [4.431, 5.909, 10.885], [6.055, 0.189, 11.037], [9.958, 2.295, 14.262], [4.122, 9.536, 12.339], [10.15, 5.696, 7.421], [1.19, 6.971, 16.412], [1.544, 3.213, 7.727], [5.978, 0.838, 9.568], [6.539, 0.26, 5.804], [0.088, 8.867, 9.123], [5.784, 6.479, 8.786], [7.687, 3.846, 7.935], [4.573, 2.698, 8.047], [8.642, 5.925, 15.862], [4.934, 7.104, 9.983], [0.469, 8.68, 7.541], [9.09, 5.178, 6.296], [10.34, 5.742, 19.733], [5.279, 3.87, 8.961], [6.796, 9.406, 13.051], [10.352, 9.984, 6.766], [1.023, 2.467, 12.086], [9.68, 6.524, 13.018], [9.738, 0.863, 8.896], [1.895, 5.692, 13.867], [5.798, 6.813, 7.179], [9.1, 5.262, 10.386], [4.536, 1.378, 9.003], [9.944, 0.983, 7.295], [3.575, 8.362, 7.628], [3.172, 8.104, 19.069], [6.461, 5.6, 6.35], [1.388, 8.534, 16.842], [6.073, 9.755, 7.02], [4.776, 1.395, 13.854], [9.519, 5.755, 8.915], [6.605, 8.215, 6.868], [3.15, 3.108, 7.386], [6.627, 10.364, 8.436], [1.504, 2.949, 9.315], [10.481, 7.232, 7.024], [5.143, 1.043, 21.435], [10.389, 0.474, 15.831], [1.641, 7.764, 22.824], [1.638, 9.018, 21.241], [3.484, 0.415, 19.642], [6.889, 5.179, 21.724], [7.086, 2.423, 13.007], [1.643, 6.292, 21.437], [6.889, 3.804, 23.194], [8.637, 9.02, 21.242], [10.39, 5.181, 21.724], [5.142, 2.512, 22.826], [2.108, 6.686, 15.102], [1.579, 1.759, 19.337], [3.06, 0.064, 13.97], [8.976, 0.158, 13.964], [8.64, 6.295, 21.434], [6.611, 10.091, 15.799], [3.284, 2.912, 18.775], [1.644, 3.766, 21.244], [1.667, 0.477, 17.834], [5.147, 5.805, 17.709], [3.366, 4.751, 17.867], [10.317, 9.899, 17.661], [3.329, 9.668, 17.818], [3.392, 1.365, 23.252], [3.39, 3.806, 23.203], [8.311, 6.084, 17.556], [6.93, 9.754, 17.857], [10.386, 1.366, 23.252], [3.392, 6.616, 23.252], [6.982, 2.905, 18.916], [5.138, 8.67, 17.732], [8.765, 1.876, 19.396], [10.387, 0.377, 19.664], [6.89, 9.056, 23.2], [8.641, 1.048, 21.426], [5.14, 6.294, 21.433], [1.645, 9.556, 13.039], [10.388, -0.07, 21.725], [5.149, 1.77, 19.323], [6.889, 6.613, 23.251], [10.39, 6.616, 23.25], [5.146, 9.019, 21.239], [5.138, 3.767, 21.243], [3.39, -0.07, 21.724], [10.197, 6.494, 15.976], [5.448, 3.356, 16.815], [1.639, 1.042, 21.441], [6.845, 4.62, 17.809], [5.142, 7.764, 22.824], [10.242, 8.244, 18.874], [3.391, 9.057, 23.193], [8.64, 2.514, 22.82], [7.89, 8.861, 14.902], [6.758, 0.42, 19.661], [8.64, 3.772, 21.238], [6.895, 1.363, 23.249], [8.64, 7.764, 22.825], [10.389, 3.807, 23.196], [6.893, -0.073, 21.724], [3.52, 5.62, 19.665], [7.518, 6.976, 15.283], [8.795, 6.954, 19.325], [5.083, 7.249, 19.215], [7.053, 8.147, 19.146], [1.64, 2.516, 22.828], [5.112, 0.712, 17.694], [3.391, 5.178, 21.729], [10.385, 9.057, 23.197], [10.444, 2.797, 18.926], [8.582, 0.67, 17.872], [1.467, 7.022, 19.445], [9.781, 0.939, 14.783], [0.805, 6.378, 12.854], [4.793, 3.869, 15.703], [8.035, 4.357, 16.011], [10.268, 9.561, 12.847], [9.044, 5.382, 13.976], [2.045, 1.696, 14.317], [2.472, 9.378, 11.277], [6.914, 5.57, 19.639], [5.216, 0.876, 15.783], [3.552, 4.339, 15.843], [8.266, 3.584, 14.214], [3.606, 10.102, 15.743], [7.85, 0.629, 12.316], [8.65, 8.933, 16.78], [5.518, 3.824, 14.511]]}, "run_times": ["melt and quench of 2 cells with the learned potential PET-MAD, 64 runs (161 atoms): 2,740 to 5,607 s each on 4 vCPUs (AMD EPYC, Intel Xeon).", "r²SCAN relaxation, 128 runs (161 atoms): 110 to 922 s each on 16 vCPUs (AMD EPYC, Intel Xeon).", "HSE06 single point, 4 runs (161 atoms): 529 to 701 s each on 16 vCPUs (AMD EPYC, Intel Xeon)."]}